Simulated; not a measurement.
{"formula": "K3TcO3", "space_group": "Cmcm", "property": "refractive index and optical absorption", "method": {"name": "r²SCAN by independent particles, moved to HSE06's gap, without excitons, local fields, phonons or spin–orbit coupling", "program": "dft", "known_error": "We have no test on magnets, and in our tests on 54 other crystals with direct gaps over 1.2 eV, it missed the refractive index measured below the gap by 3% on average."}, "notes": ["In a magnet one shift for all transitions is crude, and those within an ion's own shell, which colour many such crystals, are missing.", "The onsets share the error of HSE06's gap. In our one test on a magnet of a 4d or 5d metal HSE06's gap was about 2 eV wider than the measured one, and in 44 magnetic insulators of 3d metals it missed by 0.7 eV on average.", "Coordinates of k are in the reciprocal axes of the conventional cell.", "The remaining notes are on the crystal's structure and ground state.", "r²SCAN can choose the wrong magnetic order, or give one to a crystal that really has none."], "caution": "The crystal's structure or ground state is in some doubt; see the notes after the results.", "structure": {"cell": {"a": 9.07, "b": 11.252, "c": 5.582}, "sites": [["K", "4c", 0, 0.1062, 0.25], ["K", "8g", 0.2033, 0.3882, 0.25], ["Tc", "4c", 0, 0.7027, 0.25], ["O", "4c", 0, 0.8662, 0.25], ["O", "8g", 0.1784, 0.6263, 0.25]], "relaxed_in": "r²SCAN", "starting_structure": "a calculated one from the Alexandria database"}, "values": {"refractive_index_at_long_wavelengths": 1.83, "electronic_permittivity": 3.33, "refractive_index_at_589_nm": 1.89, "refractive_index_at_589_nm_by_polarisation": {"along a": 1.86, "along b": 1.84, "along c": 1.96}, "birefringence_at_long_wavelengths": 0.078, "birefringence_at_589_nm": 0.122, "abbe_number": 17, "onset_of_direct_absorption_at_1_per_μm_eV": 3.21, "onset_above_band_gap_eV": 0.07, "onset_of_direct_absorption_at_10_per_μm_eV": 3.43, "direct_absorption_at_589_nm_per_μm": 0, "efficiency_of_an_ideal_solar_cell_0.5_μm_thick_by_direct_absorption_percent": 1.8}, "ground_state": {"method": "r²SCAN", "program": "dft", "energy_above_hull_meV_per_atom": 0, "magnetic_order": "antiferromagnetic"}, "notes_on_the_results": {"notes": ["Every transition is moved up by 1.32 eV, which makes the least direct gap 3.21 eV, as in HSE06. The band gap in HSE06 is 3.15 eV, and without phonons nothing is absorbed between the two.", "The transition across r²SCAN's least direct gap, at the zone-boundary point k = (0.5, 0.5, 0), is forbidden or nearly so: its Kane energy 2|p|²/m is under 0.01 eV. No transition at that point up to 3.0 eV higher has a mean Kane energy of 1 eV.", "Some polarisation reaches 1 per μm at 3.21 eV, and at 3.39 eV all of them do, a spread of 0.18 eV. By axis, it is first reached at 3.21 eV along a, 3.37 eV along b and 3.21 eV along c. In between, the strongest absorption falls back to 0.08 per μm, at 3.34 eV.", "Up to 10 eV, the mean ε₂, smoothed by 0.1 eV, has 6 peaks, of which the lowest in energy and the most prominent are 0.37 at 3.4 eV, 3.9 at 4.8 eV, 5.9 at 7.3 eV and 3.2 at 9.6 eV.", "Sunlight (AM1.5G) offers 1.2 mA/cm² above the band gap of 3.15 eV, of which a film 500 nm thick on a mirror, with no reflection at its front, absorbs 0.7 by direct transitions. With only the radiative loss of a perfect absorber with that gap, a film's efficiency would be 1.8%.", "The remaining notes are on the crystal's structure and ground state.", "The crystal's relaxation began in space group P2_1/m with 14 atoms in the primitive cell, and ended within 0.03 Å of the higher symmetry of space group Cmcm.", "Learned potentials relaxed some other structures of this formula and put them higher, and DFT didn't calculate them, so one may still be lower.", "Without a U, the gap in r²SCAN of a compound with moments on an open d shell can be several times too narrow."]}, "run_times": {"this_property": ["HSE06 single point with band energies (14 atoms, 24 k-points, bands at 6 k-points, spin-polarised): 34 s on 16 vCPUs (AMD EPYC).", "r²SCAN single point with independent-particle optics (14 atoms, 128 k-points, 125 bands, k·p interpolation between the k-points, spin-polarised): 94 s on 16 vCPUs (Intel Xeon).", "r²SCAN single point with independent-particle optics (14 atoms, 128 k-points, 1 k-point for the optics, 33 empty bands, spin-polarised): 36 s on 16 vCPUs (AMD EPYC).", "Together these used 44 vCPU-minutes."]}}